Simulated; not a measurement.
{"formula": "SrNi2V2O8", "space_group": "I4_1cd", "property": "band gap and magnetic moments under pressure", "method": {"name": "r²SCAN+U (U = 2.4 eV on Ni and 1 eV on V), from cells of slightly less and more volume with the shape and atoms relaxed, at 0 K", "program": "dft", "known_error": "In our tests of r²SCAN on nine mostly stiff crystals without moments, the gap's dE/d ln V was on average 1.0 eV from the measured one and its dE/dP 7 meV per GPa, though a soft crystal's error per GPa can be many times that, and those tests say nothing of a magnet's slopes."}, "notes": ["The remaining notes are on the crystal's structure and ground state.", "In our tests on oxides of divalent Mn or Ni, the gap in r²SCAN with a U was mostly too narrow, by up to 1.8 eV.", "r²SCAN+U can choose the wrong magnetic order, or give one to a crystal that really has none."], "values": {"gap_slope_with_pressure_meV_per_GPa": -22.2, "gap_slope_with_log_volume_eV": 2.2, "least_direct_gap_slope_with_log_volume_eV": 2.19, "log_moment_slope_with_log_volume": 0.1, "hydrostatic_bulk_modulus_GPa": 99.2}, "structure": {"cell": {"a": 12.179, "c": 8.335}, "sites": [["Sr", "8a", 0, 0, 0], ["Ni", "16b", 0.1666, 0.17, 0.2809], ["V", "16b", 0.0797, 0.2592, 0.9097], ["O", "16b", 0.0037, 0.3521, 0.5035], ["O", "16b", 0.0015, 0.171, 0.3088], ["O", "16b", 0.1605, 0.3314, 0.7741], ["O", "16b", 0.1573, 0.1795, 0.0401]], "relaxed_in": "r²SCAN+U (U = 2.4 eV on Ni and 1 eV on V)", "starting_structure": "a measured one from the Crystallography Open Database"}, "ground_state": {"method": "r²SCAN+U", "program": "dft", "energy_above_hull_meV_per_atom": 0, "band_gap_eV": 3.22, "magnetic_order": "antiferromagnetic"}, "notes_on_the_results": {"notes": ["With 2% less and more volume (steps of 0.02 in ln V), and the shape and atoms relaxed, in the same magnetic order, the pressure changes by +2.06 and −1.91 GPa, which is a bulk modulus of 99.2 GPa. Each 1% of volume changes a by 0.30% and c by 0.40%.", "The r²SCAN+U gap changes by −45 meV when squeezed and by +43 meV when stretched, so dE/d ln V is 2.20 eV and dE/dP is −22.2 meV per GPa.", "The gap stays direct, so the least direct gap has nearly the same slope.", "The integral of the spin density's size, which is 0.30 μB per atom, changes by −0.20% when squeezed and by +0.19% when stretched, so d ln m/d ln V is 0.10."]}, "run_times": {"this_property": ["r²SCAN+U relaxation in a fixed cell, 5 runs (52 atoms, 81 k-points, spin-polarised): from 2.9 min (2 steps) to 4.3 min (4 steps) on 16 vCPUs (AMD EPYC), summing to 18 min.", "r²SCAN+U single point with band energies, 3 runs (52 atoms, 81 k-points, bands at 13 k-points, spin-polarised): 93 to 98 s each on 16 vCPUs (AMD EPYC), summing to 4.8 min.", "Together these used 6.1 vCPU-hours."]}}